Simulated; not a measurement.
{"formula": "BaPdAuSn2", "space_group": "P4/nmm", "property": "optical response and colour of a metal", "method": {"name": "r²SCAN", "program": "dft", "known_error": "In our tests on 21 metals, its reflectance near 633 nm missed the measured one by 4 percentage points in the median, but by 19 to 28 in copper, TiN and AuAl₂, and in an earlier test by 38 in VN."}, "notes": ["The spectrum is that of independent particles, without local fields or spin–orbit coupling. The free electrons' damping isn't calculated, but taken as 0.1 eV. The transitions between bands are smeared by 0.1 eV, and their lifetimes, which would smooth peaks and dips, are left out.", "A reflectance is a flat surface's at normal incidence, and the colour is that of its mirror reflection in daylight. They and ε are means over polarisations. The film is free-standing and has that mean ε, and the sunlight is AM1.5G. The sphere is far smaller than the wavelength, and a value for a range is a mean over photon energy.", "r²SCAN puts the filled d bands of Au too high, so any transitions from them begin too low, in a true metal by some tenths of an eV.", "The lowest plasmon is taken as the first energy at which ε₁ rises through zero with an ε₂ under 2, or under 5 if that zero is sharp. The strongest peak of energy loss can lie far higher. Over 8 eV ε₁ often grazes zero, so the plasmon can be many eV wide, and another zero could have counted. Its energy hasn't been tested against measurement."], "values": {"unscreened_plasma_energy_of_free_electrons_eV": 4.82, "least_unscreened_plasma_energy_over_polarisations_eV": 3.4, "polarisation_of_plasmon_and_onset": "across c", "lowest_plasmon_eV": 10.84, "interband_onset_eV": null, "reflectance_percent": {"450 nm": 44, "550 nm": 64, "633 nm": 66, "650 nm": 65}, "permittivity_at_633_nm": {"ε1": -9.9, "ε2": 15}, "interband_ε2": {"0.5 eV": 55, "0.75 eV": 34, "1 eV": 27, "1.25 eV": 23, "1.5 eV": 22, "2 eV": 13, "3 eV": 5.6, "5 eV": 6.5}, "plasmonic_quality_−ε1/ε2_at_633_nm": 0.68, "colour_CIELAB": {"L*": 83, "a*": -2, "b*": 17, "C*": 17}, "sunlight_absorbed_by_an_opaque_piece_percent": 36, "daylight_through_a_10_nm_film_percent": 38, "width_of_hyperbolic_range_eV": 0.0, "absorption_of_a_small_sphere_in_water_um2_per_um3": {"400 to 700 nm": 30, "700 to 1350 nm": 5.6}, "mean_interband_ε2_from_800_to_2500_nm": 30}, "structure": {"origin_choice": 2, "cell": {"a": 4.823, "c": 10.878}, "sites": [["Ba", "2c", 0.25, 0.25, 0.2461], ["Pd", "2c", 0.25, 0.25, 0.619], ["Au", "2a", 0.75, 0.25, 0], ["Sn", "2b", 0.75, 0.25, 0.5], ["Sn", "2c", 0.25, 0.25, 0.8676]], "relaxed_in": "r²SCAN", "starting_structure": "a calculated one from the Open Quantum Materials Database"}, "ground_state": {"method": "r²SCAN", "program": "dft", "energy_above_hull_meV_per_atom": 0, "magnetic_order": "none"}, "notes_on_the_results": {"notes": ["The free electrons' plasma energy is 4.82 eV (5.4 across c and 3.4 along c). The plasmon is given for light polarised across c, where the crystal conducts best. That polarisation's ε₁ first rises through zero at 3.42 eV, but with an ε₂ of 5.7 that is too damped to count as a plasmon. The lowest zero that is sharp, or has little loss, is the plasmon at 10.84 eV.", "Up to 8 eV, the mean ε₂ of the transitions between bands has a local peak of 7.3 at 4.4 eV. For light polarised across c, the ε₂ of the transitions between bands is already over 1 at 0.3 eV, the lowest energy that is looked at, so no onset is given. A clear window, in which it stays under 1 just above the plasmon, is looked for only where the plasmon lies under 5 eV.", "At 633 nm, depending on the polarisation, it reflects 64% across c and 69% along c, a contrast of 5 points.", "Between 0.5 and 5 eV, a small sphere of it in water absorbs with its most prominent peak at 3.13 eV, where its cross-section for each volume is 50 μm² per μm³ and ε is −2.2 + 5.2i for the polarisation that absorbs most. By 5 eV that cross-section has risen further, to 63. The sphere's plasmon needs ε₁ near −3.5 and a small ε₂.", "From 2.68 eV to 3.42 eV, ε₁ is negative for one polarisation and positive for another, and that is the widest of several such stretches. But to count as hyperbolic it has to be larger in size than ε₂ in both, and no such range is 0.05 eV wide. Within that stretch it comes nearest at 2.92 eV, where ε is −3.9 + 6.3i across c and 2.4 + 4.9i along c."]}, "run_times": {"this_property": ["r²SCAN single point with independent-particle optics (10 atoms, 256 k-points, 128-point k-mesh for the optics, 169 bands, k·p interpolation between the k-points): 2.8 min on 4 vCPUs (AMD EPYC)."]}}